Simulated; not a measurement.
{"formula": "Cu3MoO3F3", "space_group": "R3", "property": "refractive index and optical absorption", "method": {"name": "r²SCAN by independent particles, moved to HSE06's gap, without excitons, local fields, phonons or spin–orbit coupling", "program": "our DFT code", "known_error": "In our tests on 54 crystals with direct gaps over 1.2 eV, it missed the refractive index measured below the gap by 3% on average, while Abbe numbers were about a quarter too high, and absorption near the edge was often only half the measured."}, "notes": ["The onsets share the error of HSE06's gap. In our tests on nine compounds of Cu with an early transition metal, HSE06 was usually too wide, by 0.3 eV on average, and in two such oxides of Ag it was within 0.25.", "Coordinates of k are in the reciprocal axes of the conventional cell.", "The remaining notes are on the crystal's structure and ground state.", "r²SCAN binds monovalent Cu in oxides too weakly against divalent Cu and the metal, by about 0.1 eV for each Cu atom in our test against measurement. So it makes Cu₂O unstable against CuO and Cu, though the real one is stable.", "r²SCAN puts Cu's and Ag's filled d levels too high, so such a compound's gap is typically 0.8 to 1.5 eV too narrow, and can close."], "caution": "Some of these results are doubtful; see the notes after them.", "structure": {"cell": {"a": 5.451, "c": 13.937}, "sites": [["Cu", "3a", 0, 0, 0], ["Cu", "3a", 0, 0, 0.1985], ["Cu", "3a", 0, 0, 0.5399], ["Mo", "3a", 0, 0, 0.7918], ["O", "9b", 0.0012, 0.2963, 0.8528], ["F", "9b", 0.0564, 0.6672, 0.358]], "relaxed_in": "r²SCAN", "starting_structure": "a calculated one from the Open Quantum Materials Database"}, "values": {"refractive_index_at_long_wavelengths": 2.73, "electronic_permittivity": 7.46, "refractive_index_at_589_nm": 4.06, "refractive_index_at_589_nm_by_polarisation": {"across c": 4.41, "along c": 3.24}, "birefringence_at_long_wavelengths": 0.61, "birefringence_at_589_nm": 1.174, "abbe_number": null, "onset_of_direct_absorption_at_1_per_μm_eV": 1.92, "onset_above_band_gap_eV": 0.03, "onset_of_direct_absorption_at_10_per_μm_eV": 2.15, "direct_absorption_at_589_nm_per_μm": 6.4, "efficiency_of_an_ideal_solar_cell_0.5_μm_thick_by_direct_absorption_percent": 23.9}, "ground_state": {"method": "r²SCAN", "program": "our DFT code", "energy_above_hull_meV_per_atom": 93, "magnetic_order": "none"}, "repeats": [{"of": "an absorption spectrum", "report": ["Where the record gives no value, any figure that this repeat has for it isn't a value either.", "Optical spectrum by independent particles, in VASP with r²SCAN, on the structure that r²SCAN relaxed in our DFT code, without excitons, local fields, phonons or spin–orbit coupling. It takes from our DFT code what the highest bands add to ε₁. VASP's own direct gap at our DFT code's k-point is 0.84 eV, against 0.85 in our DFT code. VASP's spectrum is moved to the first run's gaps in HSE06, which weren't repeated here. VASP's usual k-meshes left some of the spectrum's values unsettled, so they are all from a denser run.", "It gives: Kane energy of the transition across the least direct gap, 0.10 eV; photon energy at which absorption reaches 1 per μm, 1.94 eV; height of the onset of absorption above the band gap, 0.05 eV; spread of the onset of absorption between polarisations, 0.14 eV; refractive index at 589 nm, 4.07; birefringence at 589 nm, 1.168; electronic permittivity by independent particles, 7.49; long-wave birefringence by independent particles, 0.606; limiting solar efficiency of a film 500 nm thick, 23.4%.", "What follows moves so much on a coarser k-mesh that VASP's result doesn't count as converged, and so it is set aside: absorption coefficient at 589 nm, 6.20 per μm (5.77 per μm on the coarser)."]}], "notes_on_the_results": {"notes": ["Every transition is moved up by 1.06 eV, which makes the least direct gap 1.91 eV, as in HSE06. That is also its band gap, to within 0.02 eV.", "The transition across r²SCAN's least direct gap, at a point near k = (0, 0, 1.3), is weak: its Kane energy 2|p|²/m is 0.10 eV, as a mean over polarisations (0.15 across c and 0.00 along c). No transition at that point up to 3.0 eV higher has a mean Kane energy of 1 eV.", "Some polarisation reaches 1 per μm at 1.91 eV, and at 2.07 eV all of them do, a spread of 0.15 eV. By axis, it is first reached at 1.91 eV across c and 2.07 eV along c.", "Up to 9 eV, the mean ε₂, smoothed, has peaks of 19 at 2.6 eV, 3.7 at 6.5 eV and 3.4 at 7.4 eV.", "Light of 589 nm lies above the direct gap, so the index there is the real part of a complex one, which we haven't tested and which can change fast with the wavelength. The mean index rises by 0.5585 from 656 to 486 nm, for an Abbe number of 5.5, which doesn't count, since the crystal absorbs at or near those wavelengths.", "Sunlight (AM1.5G) offers 17.1 mA/cm² above the band gap of 1.89 eV, of which a film 500 nm thick on a mirror, with no reflection at its front, absorbs 16.3. With only the radiative loss of a perfect absorber with that gap, a film's efficiency would be 23.9%. That is as uncertain as the absorption near the edge.", "The shift exceeds the gap that it corrects, so the strength of the absorption near the edge is uncertain.", "Spin–orbit coupling, which is left out, narrows the band gap by 0.09 eV, and may move the onsets by as much.", "The remaining notes are on the crystal's structure and ground state.", "The crystal's relaxation moved far from the starting structure."]}, "run_times": {"this_property": ["Our DFT code, HSE06 single point with band energies (10 atoms, 5×5×5 k-mesh, bands at 5 k-points): 34 s on 16 vCPUs (AMD EPYC).", "Our DFT code, r²SCAN single point with independent-particle optics, 2 runs (10 atoms, 320 k-points): 32 s (1 k-point for the optics, 19 empty bands) and 4.0 min (33 empty bands) on 4 vCPUs (AMD EPYC).", "Together these used 27 vCPU-minutes."]}}